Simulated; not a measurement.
{"material": "amorphous In₃₈Zn₃₆Ga₂₆ oxide", "nominal_atomic_percent": {"Ga": 11.21, "In": 16.38, "O": 56.9, "Zn": 15.52}, "how_its_cells_were_made": "The learned potential PET-MAD-S 1.6 cooled 6 melts of about 102 atoms (starting temperature 3100 to 3500 K) at 68 to 77 K/ps, with its pressure corrected to DFT's, to 45% of their starting temperature, and then to 300 K in a few ps. VASP, in r²SCAN+rVV10 without spin, then relaxed each glass's atoms and volume at 0 K. Springs kept the hot anions from pairing. So fast a quench leaves more disorder than a real glass has, and the composition may really crystallise or unmix.", "cell": "Number 6 of 6. One cell's values scatter about the glass's.", "atoms_in_the_cell": {"Ga": 11, "In": 17, "O": 58, "Zn": 16}, "structure": {"method": "A learned potential's quench, last relaxed in r²SCAN+rVV10 by our DFT code.", "cubic_cell_side_angstrom": 10.975, "positions_angstrom": {"Ga": [[9.58, 4.13, 0.07], [1.44, 5.11, 4.64], [0.16, 7.23, 2.96], [2.78, 0.58, 2.56], [2.58, 9.64, 9.44], [9.2, 7.37, 0.43], [1.12, 0.65, 7.73], [6.56, 0.71, 7.93], [9.35, 2.27, 8.9], [7.07, 9.93, 5.22], [6.12, 4.97, 3.33]], "In": [[1.44, 6.92, 10.34], [10.26, 9.67, 8.97], [9.26, 4.46, 3.7], [0.75, 4.0, 7.88], [3.98, 2.54, 7.98], [1.33, 3.75, 1.37], [8.5, 0.07, 0.25], [6.16, 10.82, 2.54], [4.86, 8.19, 8.15], [10.16, 10.79, 3.16], [9.9, 8.87, 5.89], [9.66, 1.4, 5.94], [6.22, 6.31, 0.43], [4.4, 5.31, 5.74], [4.05, 10.74, 6.1], [6.31, 2.99, 0.02], [1.81, 7.42, 7.28]], "O": [[8.34, 2.86, 10.48], [1.45, 10.28, 2.98], [8.98, 8.96, 10.51], [1.94, 7.44, 2.97], [10.76, 10.51, 7.09], [5.21, 1.44, 6.74], [2.51, 6.08, 5.79], [7.65, 5.8, 4.03], [8.01, 8.23, 5.37], [3.38, 1.38, 4.14], [2.24, 4.53, 3.09], [6.51, 4.43, 1.64], [5.44, 1.78, 9.33], [6.4, 8.99, 3.6], [0.15, 3.19, 10.58], [1.69, 0.29, 9.44], [8.77, 3.15, 5.15], [10.94, 7.38, 1.04], [9.08, 5.82, 10.4], [6.37, 7.27, 9.36], [3.25, 6.86, 8.86], [2.03, 1.78, 1.35], [8.24, 10.68, 2.25], [9.82, 0.65, 9.69], [1.01, 8.57, 8.99], [6.46, 1.05, 0.79], [3.16, 9.34, 7.56], [5.58, 3.86, 4.69], [10.76, 5.84, 4.15], [2.49, 3.55, 8.92], [2.35, 5.35, 0.37], [4.82, 4.41, 7.52], [5.35, 7.15, 6.31], [9.2, 8.13, 7.9], [2.25, 8.79, 0.18], [8.84, 10.64, 5.13], [0.03, 1.33, 4.35], [9.97, 8.59, 3.43], [7.73, 5.56, 7.36], [7.75, 7.26, 1.49], [9.6, 4.04, 8.28], [4.43, 9.56, 9.9], [0.53, 6.04, 8.44], [0.82, 8.23, 5.67], [7.16, 10.6, 9.38], [2.55, 1.2, 6.76], [10.63, 10.88, 1.06], [3.77, 9.37, 4.67], [5.46, 4.73, 10.17], [6.15, 9.98, 6.93], [6.19, 0.49, 4.48], [1.15, 3.7, 5.78], [8.06, 1.8, 7.53], [10.9, 2.04, 7.64], [4.21, 10.64, 1.73], [4.72, 6.14, 3.72], [4.54, 7.13, 1.19], [10.12, 4.22, 1.85]], "Zn": [[8.18, 3.81, 6.83], [7.22, 6.63, 5.89], [3.21, 6.13, 2.24], [7.61, 8.72, 8.98], [0.67, 1.22, 10.93], [1.99, 8.9, 4.28], [9.43, 6.12, 8.42], [3.52, 5.04, 9.64], [8.03, 7.9, 3.31], [5.39, 0.11, 10.43], [1.75, 2.02, 4.98], [5.21, 2.06, 4.77], [6.19, 5.41, 8.47], [4.04, 8.9, 0.93], [4.93, 7.94, 4.34], [0.89, 9.42, 1.29]]}}, "density": {"method": "The volume that VASP's r²SCAN+rVV10 gave after the learned potential's quench.", "known_error": "It was 4% from the measured density (root mean square) in 45 oxide glasses and dense films.", "g_per_cm3": 5.89}, "thermal_conductivity": {"method": "Calculated by the harmonic theory of Allen and Feldman, in r²SCAN+rVV10 without spin, by our plane-wave PAW DFT code. That relaxed the cell's atoms again at its volume, to 0.003 eV/Å, and found its force constants by perturbation theory, at 500 eV and Γ. They were interpolated to 4×4×4 wavevectors, with the long-ranged forces of the Born charges. A mode's diffusivity sums its couplings to the others by the heat flux, and we gave that sum's delta function a Gaussian's standard deviation of 0.93 meV, which is four spacings of the lower half of the modes. The modes have Bose–Einstein statistics, and the structure is frozen at every temperature. Anharmonicity, the long free paths of sound waves, any electrons' heat and a film's interfaces are left out.", "known_error": "It usually reads low, and it failed its check on films. For about 55 bulk oxide glasses at room temperature, it gave a median 0.8 of the measured value, and 0.65 to 1.1 for eight in ten. About a quarter of those were measured as diffusivities, which we multiplied by our own heat capacities. For 19 oxide and nitride films the median was 0.8 too, but that range was 0.5 to 1.6, and it predicted the changes between one laboratory's films no better than assuming none. In–Zn and In–Ga–Zn oxides read 0.45 to 0.75, and no oxide of Hf or Zr could be checked. Other temperatures are nearly unchecked, and the cold values can be much lower still, as Si₃N₄'s was at 100 K.", "at_300_k_w_per_m_k": 0.767, "along_x_y_and_z_at_300_k_w_per_m_k": [0.74, 0.781, 0.782], "by_temperature_w_per_m_k": {"100 K": 0.454, "150 K": 0.583, "200 K": 0.669, "250 K": 0.727, "300 K": 0.767, "400 K": 0.816, "500 K": 0.843, "600 K": 0.858}}, "dielectric_response": {"method": "Perturbation theory in r²SCAN+rVV10 by our DFT code, on a shifted 2×2×2 mesh, with the ions' part from the harmonic modes at Γ. One soft mode can dominate that part in a cell.", "known_error": "These weren't themselves checked against measurements. In 356 oxide cells both constants were a median 2% above those of a method in VASP, whose static constant erred by about 25% against measured oxides. That one was 1.6 to 1.8 times too high for five of nine films with much La or Zr, and only 0.4 to 0.6 of the four highest measured constants, those of Nb₂O₅, SrTa₂O₆, LaLuO₃ and a bismuth borate.", "electronic_dielectric_constant": 4.16, "static_dielectric_constant": 13.9, "mean_born_charges_e": {"Ga": 2.86, "In": 3.18, "O": -2.06, "Zn": 2.11}}, "run_times": ["r²SCAN+rVV10 relaxation, perturbation theory with a field and Allen–Feldman sums in our DFT code (102 atoms): 869 s on 16 vCPUs (AMD EPYC)."]}